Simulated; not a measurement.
{"formula": "Ag2ZnSnS4", "space_group": "I-42m", "property": "self-trapping of a carrier as a small polaron", "of": {"carrier": "electron"}, "method": {"name": "r²SCAN supercell at one k-point, searched from several distortions in PBEsol, with the carrier's self-interaction avoided by taking its energy from an orbital of the distorted, neutral cell and its forces from a run with a twentieth of it, and corrected for the cell's size", "program": "VASP 6.6.1, with our DFT code for the permittivities, and pydefect 0.10.1 for the correction", "known_error": "In 34 cases in oxides and halides, of which only three were free holes, it agreed with measurement on whether a carrier traps itself."}, "notes": ["The supercell has 48 atoms, and its images lie 10.6 Å apart. In that cell, at one mean-value k-point, away from Γ, VASP relaxed one starting distortion with PBEsol, and then with r²SCAN the lowest that stayed localised. In r²SCAN, at that k-point, the undistorted cell's lowest empty orbital is 55% on S, 26% on Sn, 12% on Ag and 7% on Zn, counting only what lies within spheres about the atoms, which would miss much of it if it is s-like. The electron's level is the energy of the lowest empty orbital of the distorted, neutral cell.", "A starting distortion around a single atom was calculated for Sn, and for no other element.", "The values leave out spin–orbit coupling.", "The remaining notes are on the crystal's structure and ground state.", "A real form can lie above another if it is made at high pressure or temperature. DFT can also misrank two forms, as r²SCAN puts rutile above anatase, and hcp Co above bcc.", "r²SCAN puts Cu's and Ag's filled d levels too high, so such a compound's gap is typically 0.6 to 1.1 eV too narrow, and can close."], "caution": "The crystal's structure or ground state is in some doubt; see the notes after the results.", "values": {"trapping_energy_eV": 0.0}, "structure": {"cell": {"a": 5.482, "c": 12.202}, "sites": [["Ag", "4d", 0, 0.5, 0.25], ["Zn", "2a", 0, 0, 0], ["Sn", "2b", 0, 0, 0.5], ["S", "8i", 0.2442, 0.2442, 0.1145]], "relaxed_in": "r²SCAN", "starting_structure": "a calculated one from the Materials Project"}, "ground_state": {"method": "r²SCAN", "program": "our DFT code", "energy_above_hull_meV_per_atom": 20, "magnetic_order": "none"}, "notes_on_the_results": {"notes": ["A localised electron is only metastable, and costs 0.55 eV more than a free one at the conduction-band bottom. So the trapping energy is given as 0. Its level lies 0.10 eV above that edge, and the distortion costs 0.45 eV.", "26% of its orbital is on one Sn, with 47% in all on four S nearby. The Sn's 4 bonds to S, of 2.42 Å, lengthen by 0.13 Å.", "These energies already include pydefect's correction for the cell's small size, mostly for the ions' polarisation beyond it. It lowers the electron's energy by 0.08 eV and deepens its level by 0.16 eV, but those parts depend on the supercell, and only the totals belong to the crystal. The correction uses a high-frequency permittivity of 6.8 to 7.1 by axis, and a static permittivity of 8.8 to 10.3 by axis.", "The remaining notes are on the crystal's structure and ground state.", "The crystal lies 20 meV per atom above another structure of this formula, one from Alexandria in space group I-4."]}, "run_times": {"this_property": ["Our DFT code, r²SCAN DFPT Γ-point phonons, permittivity and Born charges with their ground state (8 atoms, 200 k-points, 600-point k-mesh for the density and further k-points of its own for the field's response): 5.3 min on 4 vCPUs (Intel Xeon 6975P-C).", "pydefect, finite-size charge corrections, 2 runs: 2 to 3 s each on 4 vCPUs (AMD EPYC)."]}}